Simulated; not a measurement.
{"formula": "Cu2Mg3(PO4)3", "space_group": "C2/c", "property": "electric field gradients and quadrupole couplings", "method": {"name": "r²SCAN+U (U = 3 eV on Cu)", "program": "dft", "known_error": "In our tests on 74 crystals, none a known magnet or with a U, 83 quadrupole couplings lay typically 10% from the measured ones, but small ones can be far off, and in four salts with nearly degenerate d orbitals Fe's Mössbauer splittings were mostly 1.6 to 3 times too large."}, "notes": ["The gradients are for atoms at rest. Vzz is the tensor's principal value of largest size. A coupling is the size of eQVzz/h, for the isotope's tabulated quadrupole moment Q (Stone, IAEA, INDC(NDS)-0833, 2021). A site's number counts its element's sites in the structure's order.", "The gradients are those of the magnetic state, whose order, uneven filling of the orbitals or slight distortion can give a site a gradient or an asymmetry that the structure's symmetry forbids. Where it makes a site's atoms differ, the largest is given. An NQR line leaves out the hyperfine field of that order, which would split it.", "The remaining notes are on the crystal's structure and ground state.", "In our tests on ten oxides and oxychlorides of divalent Cu, the gap in r²SCAN with a U missed measured ones by 0.4 eV on average, and was from 1.0 too narrow to 0.4 too wide.", "r²SCAN+U can choose the wrong magnetic order, or give one to a crystal that really has none."], "caution": "Some of these results are doubtful; see the notes after them.", "structure": {"cell": {"a": 11.715, "b": 12.591, "c": 6.458, "beta": 114.13}, "sites": [["Cu", "4a", 0, 0, 0], ["Cu", "4e", 0, 0.4975, 0.25], ["Mg", "4e", 0, 0.7418, 0.25], ["Mg", "8f", 0.2136, 0.1579, 0.6215], ["P", "4e", 0, 0.2925, 0.25], ["P", "8f", 0.2334, 0.1149, 0.1242], ["O", "8f", 0.0376, 0.2258, 0.4652], ["O", "8f", 0.1022, 0.3745, 0.259], ["O", "8f", 0.1245, 0.3931, 0.823], ["O", "8f", 0.1631, 0.167, 0.8911], ["O", "8f", 0.1775, 0.0023, 0.115], ["O", "8f", 0.2207, 0.1815, 0.3111]], "relaxed_in": "r²SCAN+U (U = 3 eV on Cu)", "starting_structure": "a guess, made by putting other elements into another crystal's structure, and relaxing or resizing it with learned potentials"}, "values": {"sites": {"Cu1": {"Vzz_1e21_V_per_m2": -10.6, "asymmetry": 0.07, "Vzz_axis": "towards a neighbouring O", "isotope": "63Cu", "quadrupole_coupling_size_MHz": 56.6, "highest_NQR_line_MHz": 28.3}, "Cu2": {"Vzz_1e21_V_per_m2": -9.96, "asymmetry": 0.12, "Vzz_axis": "at 82° to its shortest bond (to O)", "isotope": "63Cu", "quadrupole_coupling_size_MHz": 53.0, "highest_NQR_line_MHz": 26.5}, "Mg1": {"Vzz_1e21_V_per_m2": -0.84, "asymmetry": 0.67, "isotope": "25Mg", "quadrupole_coupling_size_MHz": 4.06, "highest_NQR_line_MHz": 1.14}, "Mg2": {"Vzz_1e21_V_per_m2": 0.9, "asymmetry": 0.88, "isotope": "25Mg", "quadrupole_coupling_size_MHz": 4.31, "highest_NQR_line_MHz": 1.16}, "P1": {"Vzz_1e21_V_per_m2": 2.76, "asymmetry": 0.69}, "P2": {"Vzz_1e21_V_per_m2": -1.86, "asymmetry": 0.69}, "O1": {"Vzz_1e21_V_per_m2": 9.24, "asymmetry": 0.27, "isotope": "17O", "quadrupole_coupling_size_MHz": 5.72, "highest_NQR_line_MHz": 1.69}, "O2": {"Vzz_1e21_V_per_m2": -8.06, "asymmetry": 0.93, "isotope": "17O", "quadrupole_coupling_size_MHz": 4.99, "highest_NQR_line_MHz": 1.33}, "O3": {"Vzz_1e21_V_per_m2": 10.5, "asymmetry": 0.53, "isotope": "17O", "quadrupole_coupling_size_MHz": 6.51, "highest_NQR_line_MHz": 1.86}, "O4": {"Vzz_1e21_V_per_m2": 9.32, "asymmetry": 0.41, "isotope": "17O", "quadrupole_coupling_size_MHz": 5.77, "highest_NQR_line_MHz": 1.68}, "O5": {"Vzz_1e21_V_per_m2": 9.5, "asymmetry": 0.8, "isotope": "17O", "quadrupole_coupling_size_MHz": 5.88, "highest_NQR_line_MHz": 1.61}, "O6": {"Vzz_1e21_V_per_m2": 9.49, "asymmetry": 0.38, "isotope": "17O", "quadrupole_coupling_size_MHz": 5.87, "highest_NQR_line_MHz": 1.71}}}, "ground_state": {"method": "r²SCAN+U", "program": "dft", "energy_above_hull_meV_per_atom": 0, "magnetic_order": "antiferromagnetic", "kind_of_order_is_decided_in_this_method": false}, "notes_on_the_results": {"notes": ["By Löwdin's projections, Cu1's d orbitals hold 9.81 electrons, and dxy + dx²−y² − (dxz + dyz)/2 − dz² is +0.18, with z along the axis of Vzz; Cu2's d orbitals hold 9.27 electrons, and dxy + dx²−y² − (dxz + dyz)/2 − dz² is −0.63, with z along the axis of Vzz. These counts move charge from anions to cations, so they compare only between sites with like neighbours, and to about 0.03 electron. A positive imbalance makes Vzz more positive, but uneven p orbitals, which aren't counted, often outweigh it.", "Where the asymmetry is near 1, Vzz's sign and axis say little.", "The remaining notes are on the crystal's structure and ground state.", "Learned potentials relaxed some other structures of this formula and put them higher, and DFT didn't calculate them, so one may still be lower.", "The magnetic order is undecided, since the lowest states are too close to rank with confidence.", "The electrons with a U may settle in several states, and this is the lowest that a search found in this cell."]}, "run_times": {"this_property": ["r²SCAN+U single point with electric field gradients (40 atoms, 90 k-points, spin-polarised): 99 s on 16 vCPUs (AMD EPYC).", "r²SCAN+U single point (40 atoms, 90 k-points, spin-polarised): 1.8 min on 16 vCPUs (AMD EPYC).", "Together these used 56 vCPU-minutes."]}}